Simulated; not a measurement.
{"formula": "Ti2Ga3Al3", "space_group": "Pmmm", "property": "optical response and colour of a metal", "method": {"name": "r²SCAN", "program": "dft", "known_error": "In our tests on 21 metals, its reflectance near 633 nm missed the measured one by 4 percentage points in the median, but by 19 to 28 in copper, TiN and AuAl₂, and in an earlier test by 38 in VN."}, "notes": ["The spectrum is that of independent particles, without local fields or spin–orbit coupling. The free electrons' damping isn't calculated, but taken as 0.1 eV. The transitions between bands are smeared by 0.1 eV, and their lifetimes, which would smooth peaks and dips, are left out.", "A reflectance is a flat surface's at normal incidence, and the colour is that of its mirror reflection in daylight. They and ε are means over polarisations. The film is free-standing and has that mean ε, and the sunlight is AM1.5G. The sphere is far smaller than the wavelength, and a value for a range is a mean over photon energy. The dip is the lowest clear local minimum from 390 to 750 nm, and its place is only rough.", "The lowest plasmon is taken as the first energy at which ε₁ rises through zero with an ε₂ under 2, or under 5 if that zero is sharp. The strongest peak of energy loss can lie far higher. Over 8 eV ε₁ often grazes zero, so the plasmon can be many eV wide, and another zero could have counted. Its energy hasn't been tested against measurement."], "structure": {"cell": {"a": 3.929, "b": 3.952, "c": 7.875}, "sites": [["Ti", "2q", 0, 0, 0.2439], ["Ga", "1b", 0.5, 0, 0], ["Ga", "2t", 0.5, 0.5, 0.257], ["Al", "1d", 0.5, 0, 0.5], ["Al", "1e", 0, 0.5, 0], ["Al", "1g", 0, 0.5, 0.5]], "relaxed_in": "r²SCAN", "starting_structure": "a calculated one from the Alexandria database"}, "values": {"unscreened_plasma_energy_of_free_electrons_eV": 5.53, "least_unscreened_plasma_energy_over_polarisations_eV": 5.3, "polarisation_of_plasmon_and_onset": "none, as they are those of the mean ε", "lowest_plasmon_eV": 15.72, "interband_onset_eV": null, "reflectance_percent": {"450 nm": 49, "550 nm": 49, "633 nm": 44, "650 nm": 44}, "permittivity_at_633_nm": {"ε1": 5.6, "ε2": 15}, "dip_in_reflectance": {"wavelength_nm": 650, "reflectance_percent": 44}, "interband_ε2": {"0.5 eV": 63, "0.75 eV": 41, "1 eV": 23, "1.25 eV": 16, "1.5 eV": 13, "2 eV": 15, "3 eV": 17, "5 eV": 18}, "colour_CIELAB": {"L*": 75, "a*": -4, "b*": -1, "C*": 4}, "sunlight_absorbed_by_an_opaque_piece_percent": 42, "daylight_through_a_10_nm_film_percent": 24, "width_of_hyperbolic_range_eV": 0.0, "absorption_of_a_small_sphere_in_water_um2_per_um3": {"400 to 700 nm": 12, "700 to 1350 nm": 7.4}, "mean_interband_ε2_from_800_to_2500_nm": 29}, "ground_state": {"method": "r²SCAN", "program": "dft", "energy_above_hull_meV_per_atom": 57, "magnetic_order": "none"}, "notes_on_the_results": {"notes": ["The free electrons' plasma energy is 5.53 eV (5.5 along a, 5.3 along b and 5.8 along c). The mean ε₁ first rises through zero at 1.67 eV, but with an ε₂ of 14 that is too damped to count as a plasmon. The lowest zero that is sharp, or has little loss, is the plasmon at 15.72 eV.", "Up to 8 eV, the mean ε₂ of the transitions between bands has local peaks of 19 at 2.4 eV and 20 at 4.3 eV. It is already over 1 at 0.3 eV, the lowest energy that is looked at, so no onset is given. A clear window, in which it stays under 1 just above the plasmon, is looked for only where the plasmon lies under 5 eV.", "At 633 nm, depending on the polarisation, it reflects 45% along a, 46% along b and 41% along c, a contrast of 4 points by the unrounded values.", "Between 0.5 and 5 eV, a small sphere of it in water absorbs with its most prominent peak at 1.66 eV, where its cross-section for each volume is 12 μm² per μm³ and ε is −0.50 + 12i for the polarisation that absorbs most. By 5 eV that cross-section has risen further, to 29. The sphere's plasmon needs ε₁ near −3.5 and a small ε₂.", "From 1.59 eV to 1.72 eV, ε₁ is negative for one polarisation and positive for another, and that is the widest of several such stretches. But to count as hyperbolic it has to be larger in size than ε₂ in both, and no such range is 0.05 eV wide. Within that stretch it comes nearest at 1.66 eV, where ε is −1.1 + 15i along a, 1.2 + 16i along b and −0.50 + 12i along c."]}, "run_times": {"this_property": ["r²SCAN single point with independent-particle optics (8 atoms, 486 k-points, 86 bands, k·p interpolation between the k-points): 82 s on 4 vCPUs (AMD EPYC)."]}}